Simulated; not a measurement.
{"formula": "YAl3N4", "space_group": "Cm", "property": "phonon spectrum", "method": {"name": "harmonic phonons by finite displacements in r²SCAN", "program": "The DFT code for the forces and phonopy 4.13 for the interpolation, with our own scripts for the force constants and sums", "known_error": "In our tests of r²SCAN on insulators without moments, the highest optical frequency at Γ, without any longitudinal shift, was typically 1.3% from the measured one (91 crystals) and the entropy at 298 K 1.2% (62), with nine in ten within about 6 and 4%, but one soft polar mode was 30% too low."}, "notes": ["The force constants are from frozen waves at 12 distinct wavevectors, on a superlattice that is at least 11 Å across.", "The LO–TO splitting is from Born charges and ε∞ found by perturbation theory with r²SCAN.", "The optical frequencies at Γ are without the shift of the longitudinal modes.", "The sums over the modes are given whether or not the crystal survives to each temperature, and leave out anharmonicity and thermal expansion.", "An instability between the calculated wavevectors could be missed, as could a weak one to a uniform strain.", "The Debye temperature is that of a Debye spectrum with the same mean frequency, and can lie far from the usual one, which rests on the sound waves.", "The dispersion's lines are in the reciprocal axes of the conventional cell, and run from Γ up to the wave that doubles the primitive cell. A point with * is interpolated, which is least sure for the lowest branches, and can make a real mode imaginary. At ζ = 0 the longitudinal modes have their shift for that direction.", "Wavevectors q are in the reciprocal axes of the conventional cell.", "The remaining notes are on the crystal's structure and ground state.", "The gap in r²SCAN is typically 20 to 30% too narrow, by our tests."], "values": {"has_imaginary_modes": false, "highest_frequency_cm-1": 837, "optical_frequencies_at_gamma_cm-1": [145, 167, 179, 266, 279, 291, 392, 435, 476, 503, 516, 539, 566, 581, 603, 604, 618, 620, 651, 719, 749], "highest_longitudinal_frequency_at_gamma_cm-1": 837, "frequencies_at_zone_boundary_cm-1": {"q = (0, 0, 1/2)": [67, 83, 164, 178, 215, 252, 266, 274, 316, 329, 401, 433, 505, 526, 544, 571, 589, 590, 596, 625, 688, 729, 756, 801], "q = (1, 0, 0)": [86, 100, 162, 170, 190, 208, 263, 306, 313, 358, 430, 435, 497, 503, 526, 572, 598, 601, 608, 617, 652, 721, 753, 811], "q = (1, 0, 1/2)": [89, 103, 167, 174, 208, 236, 284, 286, 298, 333, 403, 424, 499, 503, 553, 566, 592, 594, 625, 627, 655, 731, 754, 823], "q = (1/2, 1/2, 1/2)": [119, 138, 199, 248, 266, 284, 323, 355, 419, 449, 459, 468, 489, 511, 539, 572, 575, 590, 613, 641, 646, 700, 718, 733], "q = (1/2, 1/2, 0)": [125, 179, 226, 240, 293, 312, 340, 361, 405, 424, 444, 462, 488, 504, 552, 569, 570, 601, 619, 644, 653, 707, 711, 733]}, "dispersion_cm-1": {"(ζ, 0, 0)": {"ζ = 0": [0, 0, 0, 145, 167, 179, 266, 279, 291, 406, 456, 476, 503, 516, 549, 566, 602, 604, 618, 620, 651, 682, 748, 823], "ζ = 1/4*": [27, 33, 68, 146, 170, 187, 257, 285, 298, 408, 442, 474, 503, 514, 544, 567, 601, 603, 618, 620, 652, 687, 749, 822], "ζ = 1/2*": [56, 64, 128, 148, 177, 205, 239, 300, 306, 405, 416, 463, 503, 510, 534, 569, 599, 602, 617, 617, 653, 700, 751, 819], "ζ = 3/4*": [78, 90, 155, 168, 179, 219, 237, 312, 313, 371, 422, 447, 502, 503, 527, 571, 600, 600, 612, 617, 652, 715, 753, 814], "ζ = 1": [86, 100, 162, 170, 190, 208, 263, 306, 313, 358, 430, 435, 497, 503, 526, 572, 598, 601, 608, 617, 652, 721, 753, 811]}, "(0, ζ, 0)": {"ζ = 0": [0, 0, 0, 147, 167, 179, 267, 279, 292, 392, 435, 476, 514, 516, 539, 571, 581, 603, 616, 620, 651, 719, 749, 805], "ζ = 1/4*": [97, 104, 167, 194, 211, 270, 294, 340, 371, 400, 433, 469, 499, 510, 542, 565, 581, 611, 614, 634, 654, 710, 727, 783], "ζ = 1/2*": [124, 177, 219, 256, 276, 317, 346, 365, 390, 427, 452, 464, 482, 502, 555, 565, 573, 601, 619, 644, 650, 708, 717, 727], "ζ = 3/4*": [133, 157, 188, 230, 242, 295, 327, 332, 359, 383, 412, 418, 486, 508, 552, 574, 588, 594, 614, 640, 650, 724, 740, 776], "ζ = 1": [86, 100, 162, 170, 190, 208, 263, 306, 313, 358, 430, 435, 497, 503, 526, 572, 598, 601, 608, 617, 652, 721, 753, 811]}, "(0, 0, ζ)": {"ζ = 0": [0, 0, 0, 145, 167, 179, 266, 279, 291, 421, 435, 480, 503, 530, 543, 566, 591, 603, 604, 618, 649, 719, 733, 816], "ζ = 1/8*": [24, 26, 71, 150, 169, 188, 264, 281, 289, 415, 431, 475, 503, 530, 539, 566, 588, 601, 603, 620, 657, 721, 736, 814], "ζ = 1/4*": [46, 52, 137, 161, 173, 211, 259, 283, 289, 394, 421, 460, 504, 529, 538, 568, 585, 596, 602, 623, 673, 725, 743, 810], "ζ = 3/8*": [61, 74, 166, 173, 196, 241, 254, 277, 304, 358, 408, 442, 505, 526, 542, 570, 587, 592, 599, 625, 684, 728, 752, 805], "ζ = 1/2": [67, 83, 164, 178, 215, 252, 266, 274, 316, 329, 401, 433, 505, 526, 544, 571, 589, 590, 596, 625, 688, 729, 756, 801]}}, "density_of_states": {"bin_width_cm-1": 50, "percent_of_modes": [0, 2, 6, 6, 7, 7, 7, 5, 8, 6, 9, 12, 9, 4, 9, 3, 1]}, "mean_frequency_cm-1": 451, "mean_frequency_by_element_cm-1": {"Y": 217, "Al": 389, "N": 555}, "debye_temperature_of_the_mean_frequency_K": 865, "widest_gap_cm-1": 0, "zero_point_energy_meV_per_atom": 83.8, "vibrational_free_energy_meV_per_atom": {"50 K": 84, "100 K": 83, "200 K": 78, "298 K": 67, "600 K": 1, "1000 K": -140}, "vibrational_entropy_J_per_K_mol_atoms": {"50 K": 0.5, "100 K": 2.4, "200 K": 7.9, "298 K": 13.7, "600 K": 27.6, "1000 K": 39.5}, "isochoric_heat_capacity_J_per_K_mol_atoms": {"50 K": 1.3, "100 K": 4.7, "200 K": 11.9, "298 K": 16.8, "600 K": 22.3, "1000 K": 23.9}, "isochoric_specific_heat_at_298_K_J_per_g_K": 0.595, "mean_on_site_force_constant_N_per_m": {"Y": 363, "Al": 279, "N": 276}, "rms_displacement_along_one_axis_at_298_K_Å": {"Y": 0.067, "Al": 0.065, "N": 0.07}, "rms_displacement_along_one_axis_at_0_K_Å": {"Y": 0.035, "Al": 0.044, "N": 0.051}, "rms_displacement_by_axis_at_298_K_Å": {"Y": {"a": 0.071, "b": 0.065, "c": 0.065}, "Al": {"a": 0.066, "b": 0.064, "c": 0.065}, "N": {"a": 0.07, "b": 0.069, "c": 0.069}}}, "structure": {"cell": {"a": 11.845, "b": 3.27, "c": 5.734, "beta": 118.32}, "sites": [["Y", "2a", 0, 0, 0], ["Al", "2a", 0.236, 0, 0.8851], ["Al", "2a", 0.4981, 0, 0.4855], ["Al", "2a", 0.7509, 0, 0.4139], ["N", "2a", 0.0531, 0, 0.6809], ["N", "2a", 0.3038, 0, 0.2897], ["N", "2a", 0.5733, 0, 0.2668], ["N", "2a", 0.7878, 0, 0.784]], "relaxed_in": "r²SCAN", "starting_structure": "an ordered model of a disordered alloy, made by putting other elements into a structure from the Materials Project or the Crystallography Open Database and relaxing it with the learned potential PET-OMat"}, "ground_state": {"method": "r²SCAN", "program": "dft", "energy_above_hull_meV_per_atom": 276, "magnetic_order": "none"}, "notes_on_the_results": {"notes": ["The zone's boundary is listed only where a wave doubles the cell. The softest mode there has 64% of its kinetic energy on Y, 19% on N and 17% on Al, and moves the atoms mostly along b.", "The spectrum has no gap wider than 6 cm⁻¹."]}, "run_times": {"this_property": ["r²SCAN single point, 131 runs: from 8 s (8 atoms, 192 k-points) to 21 s (16 atoms, 96 k-points) on 4 vCPUs (AMD EPYC), summing to 34 min.", "r²SCAN single point, 108 runs: from 6 s (24 atoms, 64 k-points) to 28 s (48 atoms, 32 k-points) on 16 vCPUs (AMD EPYC), summing to 30 min.", "r²SCAN DFPT permittivity and Born charges with their ground state (8 atoms, 96 k-points, further k-points of its own for the field's response): 7 s on 16 vCPUs (AMD EPYC).", "phonopy, phonon spectrum and thermal properties from given force constants (8 atoms): 4 s on 4 vCPUs (Intel Xeon).", "phonopy, phonon density of states from given force constants (8 atoms): 3 s on 4 vCPUs (Intel Xeon).", "phonopy, phonon dispersion from given force constants (8 atoms): 1 s on 4 vCPUs (Intel Xeon).", "Together these used 10 vCPU-hours."]}}